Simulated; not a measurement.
{"material": "Ce(111) on Ti-ended Ti₂AlC(0001) (211 MAX structure)", "family": "metal films on conducting carbides and nitrides", "design": {"metal": "Ce(111)", "substrate": "Ti2AlC(0001):Ti"}, "method": "The DFT code. r²SCAN+rVV10 with PAW at 450 eV, with spin where the film is Fe, Co, Ni or Cr. A film of four planes (six for Ga, Sb and Bi) is strained to share a cell with the ceramic's slab, usually of up to 140 atoms. PET-MAD picks the best of 16 placings, and DFT relaxes the ceramic's upper half and the film's two nearest planes, with the rest of the film rigid. Each material's crystal and surface energy were calculated once beforehand, and aren't among a design's timed runs.", "check_against_measurements": {"summary": "The work of adhesion was compared with published wetting, mostly read at second hand (Samsonov 1980, Xiao 1996, Nicholas 1998, Frage 2002, and others). Nearly all is of liquid drops, whose works were divided by 0.78, the median ratio of the liquids' measured tensions to the calculated surface energies. Only six pairs on these crystals were scored, too few for a verdict. Changes between Ag, Cu, Co and Ni on TiN were 0.89 J/m² off, against 1.68 for predicting none. The one change of substrate was 2.7 J/m² off, against a single doubtful angle for Co on ZrN, so the least change is supported only for a change of metal. On TiN and TiC, Ag, Cu, Co and Sn came out 0.5 to 1.2 J/m² too high. Pairs that reacted in the laboratory or were disputed were left out, though some are allowed here, such as Co on TiC. The angle was not scored, and the height is unchecked. Those six are all on the rock salt structure. Two that were found later, Cu on Mo₂C and Ag on Ti₂SnC, were missed by 0.1 and 0.2 J/m². The second was calculated to wet fully, so its value is just twice silver's surface energy. The other structures are unchecked, as are films of Sb, Bi and compounds.", "properties": {"work of adhesion": {"bar": "missed, with an error in a change of 1.30 J/m² where at most 0.45 was allowed, on 4 independent changes where 8 were needed", "least_change_taken_as_resolved": "1.5 J/m²"}}}, "no_result": "A structure did not settle.", "run_times": ["search of a film's placings with PET-MAD (152 atoms): 102 s on 16 vCPUs (AMD EPYC).", "r²SCAN+rVV10 relaxation of a slab, 8 runs (48 to 152 atoms): 4,438 to 7,893 s each on 16 vCPUs (AMD EPYC, Intel Xeon).", "r²SCAN+rVV10 relaxation of a slab (104 atoms): 55 s on 16 vCPUs (Intel Xeon)."]}